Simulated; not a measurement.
{"material": "amorphous SiO₂/largely crystalline HfO₂ with an oxide layer of 75% Dy and 25% Ge", "family": "dipole layers between amorphous silica and largely crystalline hafnia", "design": {"dopant": "Ge", "codopant": "Dy", "share": 75}, "added_cations_1e14_per_cm2": {"Dy": 5.44, "Ge": 1.81}, "method": "Learned potentials made this structure. NEP89 quenched the two films, and PET-MAD relaxed them, and then, with every mass set to 25 u, melted the middle of the stack at 5000 K, held it at 3200 K for 4.5 ps, cooled it to 1400 K in 9 ps and then to 100 K, and relaxed it. r²SCAN in our DFT code at 500 eV (PAW, Γ point, dipole correction) then relaxed it for up to 12 steps, towards 0.12 eV/Å. Atoms tagged 0 stayed where the potentials put them, and those tagged 2 moved as one body. The undoped stacks' and crystalline oxides' values were calculated beforehand in our DFT code, with the same PAW files. A threshold shift is the vacuum step of a blank, which is the same stack with a layer of HfO₂, less this stack's. The learned potential is poor for open 4f shells, so it melted Y in place of Dy, and only the DFT relaxation tells the two apart. There Dy is trivalent, with its 4f electrons held in the core, so their levels are left out of the gap.", "check_against_measurements": "This method missed its check: for six elements, differences between mean shifts were 0.32 V off, where 0.25 was allowed and predicting no change gives 0.44. That supports a large change's direction, and not its size. The other quantities are unchecked. Measured with Dy alone, in other stacks: about −0.25 V from a 1 nm cap, of which an unknown share reached the interface (Van Elshocht et al., Journal of Vacuum Science and Technology B 27, 209, 2009). No measured shift was compared for Ge.", "limits": "There is no silicon channel, gate metal or fixed charge, and the layer was put at the interface by hand. The potentials have no explicit long-range electrostatics. PET-MAD's energies favour large dipoles more than r²SCAN's do, so it probably exaggerates differences between layers. The slab's free faces can set its gap. The melt's height is fixed by an assumed volume for each oxide, which the added thickness mostly repeats.", "note": "This is one small glass. Its step scatters from glass to glass by 0.6 to 1.2 V, depending on the layer, so only the mean of many is a prediction. A state's shares are as our DFT code divides it among the atoms, and another division would give other shares.", "caution": "Some of these results are doubtful; see the notes after them.", "zero_of_the_shifts": "The blank only adds HfO₂ to HfO₂, which should shift nothing, yet its vacuum step lies 0.26 ± 0.05 V from that of the stack with no layer, for an unknown cause. So the zero of these shifts is unsure by about that much, and those from the blank were mostly more negative than the measured ones.", "threshold_shift_of_all_cells_V": {"mean": -0.312, "standard_error": 0.073, "cells": 125, "mean_from_the_stack_with_no_layer": -0.043}, "r2SCAN": {"vacuum_step_hafnia_less_silica_eV": -0.456, "slab_gap_eV": 3.708, "highest_filled_state_shares": {"O": 0.96, "Si": 0.0, "Hf": 0.04, "Ge": 0.0, "Dy": 0.0}, "lowest_empty_state_shares": {"O": 0.54, "Si": 0.03, "Hf": 0.27, "Ge": 0.1, "Dy": 0.06}, "threshold_shift_V": -1.204, "largest_force_left_eV_per_angstrom": 0.118, "dopants": {"Dy": {"effective_coordination_number": 5.02, "oxygen_bond_angstrom": 2.253, "share_of_its_oxygens_on_Si": 0.36, "share_of_its_oxygens_on_Hf": 0.68}, "Ge": {"effective_coordination_number": 4.27, "oxygen_bond_angstrom": 1.797, "share_of_its_oxygens_on_Si": 0.0, "share_of_its_oxygens_on_Hf": 1.0}}, "Si_O_Si_bridges": 44, "oxygens_on_one_Si": 8, "O_O_bonds": 0}, "structure_from_the_learned_potentials": {"cell_angstrom": [10.5, 10.5, 29.0], "elements": "O O O O O O Si O O O O Si O Si O O O O O O Si Si O O O Si O O Si Si O O Si O O O Si Si O O O Si O Si O Si O O O O O Si Si Si O O Si Si O Si O Si O Si O O O Si O O O Si O Hf Hf O O Hf O Hf Hf O O Hf O O Hf O O O O O Hf Hf Hf O O O O O O Hf O Hf O O O Hf O Hf O Hf Hf Hf O O Hf O O O O O O Hf O O O O O O O O Hf O O O Hf Hf O O Hf Hf O O Ge O O O O Dy Dy O O O Dy Ge O Dy O Dy Dy O O O O", "tags": "011100101001001010101011100101000010110010110100011001110010010011011101122211221122222221111111222122221222111221111121211112221121122121222111111111111111111111111", "positions_angstrom": [[5.513, 0.102, 5.459], [9.58, 1.051, 9.978], [0.169, 6.344, 12.141], [6.133, 7.091, 10.447], [1.048, 9.253, 6.222], [4.401, 6.578, 8.347], [4.307, 3.522, 9.544], [0.268, 1.223, 5.417], [5.592, 1.179, 12.495], [9.171, 1.807, 7.404], [7.974, 6.078, 5.289], [4.317, 1.821, 13.379], [6.774, 4.021, 6.268], [9.333, 6.546, 8.031], [9.343, 2.423, 12.527], [2.059, 8.61, 8.536], [0.602, 0.36, 12.559], [5.366, 3.629, 8.349], [9.586, 6.642, 9.622], [2.837, 3.448, 8.909], [5.126, 7.691, 9.311], [8.251, 4.642, 6.068], [4.261, 4.66, 10.704], [9.036, 4.575, 11.076], [7.355, 2.292, 10.933], [6.03, 10.327, 8.473], [4.247, 4.987, 6.305], [6.284, 0.133, 10.029], [10.263, 1.562, 8.556], [2.5, 8.867, 10.092], [8.074, 7.434, 7.476], [4.642, 2.486, 6.05], [9.298, 1.867, 5.784], [9.106, 3.44, 5.346], [3.012, 1.147, 12.792], [2.879, 0.58, 5.958], [5.983, 1.441, 10.92], [1.687, 6.927, 12.548], [4.71, 0.629, 7.932], [7.489, 8.835, 5.362], [4.275, 3.483, 13.188], [4.408, 0.924, 6.342], [1.918, 7.905, 11.272], [1.822, 0.943, 11.708], [7.22, 0.104, 7.419], [4.185, 4.896, 12.295], [5.75, 8.758, 8.236], [9.016, 5.047, 7.457], [2.831, 7.26, 6.402], [1.629, 2.426, 11.046], [2.223, 10.401, 10.524], [1.318, 0.357, 6.338], [1.547, 7.996, 7.128], [1.476, 3.476, 9.811], [2.875, 5.784, 12.688], [1.126, 4.979, 10.283], [7.268, 7.373, 6.043], [4.265, 6.544, 6.725], [8.285, 0.162, 12.269], [5.257, 3.793, 6.737], [1.049, 0.831, 7.875], [6.356, 7.107, 12.089], [5.643, 7.14, 6.083], [7.098, 10.354, 5.807], [4.685, 2.188, 10.377], [4.076, 8.567, 10.163], [0.276, 7.023, 7.411], [8.737, 1.439, 11.352], [5.543, 5.724, 12.676], [0.267, 3.056, 8.875], [8.124, 0.929, 5.145], [10.17, 5.597, 10.727], [9.141, 9.585, 14.766], [0.496, 1.882, 23.424], [0.496, 7.137, 23.422], [5.749, 3.035, 23.845], [2.191, 4.678, 20.231], [5.912, 3.421, 18.844], [9.25, 8.286, 23.847], [9.247, 9.722, 22.318], [0.681, 10.492, 18.834], [0.158, 1.954, 18.408], [2.241, 8.284, 23.848], [7.496, 7.138, 23.427], [7.496, 0.633, 21.837], [3.995, 0.632, 21.835], [2.246, 4.471, 22.325], [5.746, 8.286, 23.855], [9.246, 5.844, 23.796], [5.293, 7.19, 19.206], [5.709, 4.772, 20.276], [4.428, 4.713, 18.095], [9.815, 0.975, 13.959], [4.113, 1.396, 16.842], [7.649, 10.406, 19.373], [9.421, 10.038, 20.077], [7.5, 3.359, 22.031], [3.996, 5.884, 21.84], [0.499, 5.875, 21.843], [2.561, 0.691, 17.923], [0.498, 3.35, 22.033], [3.996, 7.135, 23.427], [5.743, 0.595, 23.792], [2.245, 9.72, 22.317], [5.966, 2.455, 16.919], [0.496, 8.599, 22.024], [2.249, 5.842, 23.797], [5.748, 4.475, 22.321], [10.43, 4.816, 17.93], [3.982, 0.176, 19.609], [3.872, 7.427, 16.559], [5.746, 9.723, 22.323], [9.25, 4.473, 22.324], [7.366, 6.574, 19.737], [6.814, 9.106, 15.914], [9.47, 4.338, 20.274], [9.198, 3.226, 18.698], [5.787, 9.988, 20.217], [2.244, 3.032, 23.853], [4.518, 2.013, 19.002], [3.996, 3.358, 22.036], [9.281, 6.939, 19.734], [6.792, 4.186, 14.982], [3.766, 5.851, 19.639], [7.522, 2.098, 19.183], [9.245, 0.592, 23.791], [3.997, 8.606, 22.038], [0.496, 0.625, 21.839], [7.523, 4.986, 18.397], [2.209, 9.87, 20.121], [7.495, 5.885, 21.843], [0.337, 2.077, 15.1], [5.578, 8.153, 17.355], [9.246, 3.034, 23.85], [5.744, 5.844, 23.795], [3.259, 3.027, 16.223], [7.496, 1.889, 23.42], [0.427, 5.802, 19.684], [7.495, 8.606, 22.036], [2.245, 0.59, 23.789], [3.995, 1.885, 23.421], [8.077, 5.534, 16.345], [2.056, 5.402, 16.003], [4.865, 10.048, 17.766], [8.55, 9.139, 16.476], [5.908, 8.45, 12.808], [9.14, 5.39, 14.597], [6.33, 6.411, 16.389], [7.785, 1.472, 14.698], [1.15, 3.454, 16.522], [6.712, 10.114, 13.87], [8.618, 3.404, 16.677], [4.716, 1.14, 14.802], [7.377, 8.408, 18.576], [4.209, 5.176, 16.004], [7.275, 2.691, 15.782], [0.49, 9.169, 17.448], [9.549, 7.42, 13.913], [8.543, 0.051, 17.509], [1.729, 7.433, 16.699], [8.079, 4.418, 12.935], [2.083, 6.82, 18.853], [7.867, 6.725, 12.556], [9.074, 7.417, 16.258], [1.303, 7.589, 13.97]]}, "structure_after_r2SCAN": {"cell_angstrom": [10.5, 10.5, 29.0], "elements": "O O O O O O Si O O O O Si O Si O O O O O O Si Si O O O Si O O Si Si O O Si O O O Si Si O O O Si O Si O Si O O O O O Si Si Si O O Si Si O Si O Si O Si O O O Si O O O Si O Hf Hf O O Hf O Hf Hf O O Hf O O Hf O O O O O Hf Hf Hf O O O O O O Hf O Hf O O O Hf O Hf O Hf Hf Hf O O Hf O O O O O O Hf O O O O O O O O Hf O O O Hf Hf O O Hf Hf O O Ge O O O O Dy Dy O O O Dy Ge O Dy O Dy Dy O O O O", "tags": "011100101001001010101011100101000010110010110100011001110010010011011101122211221122222221111111222122221222111221111121211112221121122121222111111111111111111111111", "positions_angstrom": [[5.513, 0.102, 5.459], [9.603, 1.017, 9.946], [0.246, 6.349, 12.074], [6.162, 7.044, 10.37], [1.048, 9.253, 6.222], [4.401, 6.578, 8.347], [4.303, 3.524, 9.526], [0.268, 1.223, 5.417], [5.648, 1.222, 12.414], [9.171, 1.807, 7.404], [7.974, 6.078, 5.289], [4.367, 1.827, 13.293], [6.774, 4.021, 6.268], [9.333, 6.546, 8.031], [9.38, 2.39, 12.475], [2.059, 8.61, 8.536], [0.635, 0.315, 12.462], [5.366, 3.629, 8.349], [9.598, 6.678, 9.614], [2.837, 3.448, 8.909], [5.135, 7.686, 9.294], [8.251, 4.642, 6.068], [4.287, 4.684, 10.652], [9.162, 4.526, 10.96], [7.406, 2.324, 10.861], [6.03, 10.327, 8.473], [4.247, 4.987, 6.305], [6.316, 0.147, 10.01], [10.263, 1.562, 8.556], [2.535, 8.904, 10.07], [8.074, 7.434, 7.476], [4.642, 2.486, 6.05], [9.298, 1.867, 5.784], [9.106, 3.44, 5.346], [3.044, 1.169, 12.731], [2.879, 0.58, 5.958], [6.031, 1.481, 10.856], [1.745, 6.949, 12.497], [4.71, 0.629, 7.932], [7.489, 8.835, 5.362], [4.309, 3.496, 13.121], [4.408, 0.924, 6.342], [1.939, 7.965, 11.253], [1.85, 0.96, 11.655], [7.22, 0.104, 7.419], [4.236, 4.906, 12.236], [5.75, 8.758, 8.236], [9.016, 5.047, 7.457], [2.831, 7.26, 6.402], [1.623, 2.456, 11.031], [2.29, 10.452, 10.457], [1.318, 0.357, 6.338], [1.547, 7.996, 7.128], [1.473, 3.488, 9.786], [2.953, 5.828, 12.637], [1.192, 5.026, 10.188], [7.268, 7.373, 6.043], [4.265, 6.544, 6.725], [8.296, 0.122, 12.154], [5.257, 3.793, 6.737], [1.049, 0.831, 7.875], [6.397, 7.092, 12.004], [5.643, 7.14, 6.083], [7.098, 10.354, 5.807], [4.706, 2.2, 10.346], [4.102, 8.566, 10.155], [0.276, 7.023, 7.411], [8.764, 1.424, 11.308], [5.612, 5.698, 12.608], [0.264, 3.06, 8.858], [8.124, 0.929, 5.145], [10.241, 5.616, 10.668], [9.198, 9.537, 14.649], [0.644, 1.875, 23.088], [0.645, 7.13, 23.086], [5.897, 3.028, 23.509], [2.342, 4.677, 19.887], [6.026, 3.423, 18.56], [9.398, 8.279, 23.51], [9.396, 9.715, 21.982], [0.804, 10.497, 18.575], [0.266, 1.962, 18.159], [2.39, 8.277, 23.512], [7.644, 7.131, 23.091], [7.644, 0.626, 21.501], [4.144, 0.625, 21.499], [2.395, 4.464, 21.989], [5.895, 8.279, 23.518], [9.395, 5.837, 23.459], [5.476, 7.199, 18.892], [5.841, 4.792, 19.956], [4.553, 4.705, 17.778], [9.876, 0.906, 13.905], [4.217, 1.396, 16.632], [7.774, 10.516, 19.11], [9.537, 10.042, 19.772], [7.648, 3.352, 21.694], [4.145, 5.877, 21.504], [0.648, 5.868, 21.506], [2.635, 0.781, 17.706], [0.646, 3.342, 21.697], [4.144, 7.128, 23.09], [5.892, 0.588, 23.456], [2.394, 9.712, 21.981], [6.087, 2.407, 16.696], [0.645, 8.592, 21.688], [2.397, 5.835, 23.46], [5.896, 4.468, 21.985], [10.562, 4.814, 17.636], [4.097, 0.148, 19.326], [3.953, 7.406, 16.192], [5.894, 9.716, 21.987], [9.398, 4.466, 21.988], [7.52, 6.568, 19.438], [6.874, 9.062, 15.677], [9.609, 4.37, 19.959], [9.33, 3.242, 18.404], [5.933, 9.961, 19.874], [2.393, 3.024, 23.517], [4.667, 1.99, 18.749], [4.145, 3.35, 21.7], [9.421, 6.962, 19.4], [6.83, 4.128, 14.747], [3.899, 5.855, 19.312], [7.653, 2.14, 18.93], [9.394, 0.585, 23.454], [4.146, 8.599, 21.701], [0.644, 0.618, 21.503], [7.655, 4.991, 18.119], [2.34, 9.817, 19.81], [7.644, 5.878, 21.506], [0.474, 1.982, 14.983], [5.63, 8.122, 17.038], [9.395, 3.027, 23.514], [5.893, 5.837, 23.459], [3.411, 3.008, 15.908], [7.645, 1.882, 23.084], [0.572, 5.825, 19.358], [7.644, 8.599, 21.7], [2.393, 0.583, 23.453], [4.144, 1.878, 23.085], [8.151, 5.513, 16.091], [2.164, 5.358, 15.749], [4.87, 9.994, 17.466], [8.557, 9.059, 16.422], [5.896, 8.419, 12.7], [9.197, 5.37, 14.347], [6.395, 6.369, 16.104], [7.861, 1.42, 14.519], [1.32, 3.403, 16.33], [6.74, 10.098, 13.731], [8.727, 3.401, 16.4], [4.814, 1.054, 14.651], [7.578, 8.433, 18.122], [4.325, 5.158, 15.675], [7.372, 2.666, 15.559], [0.58, 9.167, 17.209], [9.564, 7.451, 13.771], [8.576, 0.134, 17.234], [1.813, 7.411, 16.347], [8.096, 4.399, 12.762], [2.229, 6.823, 18.532], [7.921, 6.724, 12.397], [9.143, 7.353, 16.047], [1.346, 7.598, 13.921]]}, "notes_on_the_results": {"known_limit": "Where our DFT code holds a lanthanide's 4f shell in the core, it uses pslibrary's PAW files with an added f projector. That projector was set by agreement with VASP, so a repeat in VASP isn't wholly independent. "}, "run_times": ["melt and quench of 2 cells with the learned potential PET-MAD, 64 runs (165 atoms): 2,456 to 5,057 s each on 4 vCPUs (AMD EPYC, Intel Xeon).", "r²SCAN relaxation in our DFT code, 128 runs (165 atoms): 150 to 1,393 s each on 16 vCPUs (AMD EPYC, Intel Xeon).", "HSE06 single point in our DFT code, 3 runs (165 atoms): 461 to 1,679 s each on 16 vCPUs (AMD EPYC, Intel Xeon)."]}